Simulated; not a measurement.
{"formula": "Ca3IrO6", "space_group": "P2_1/c", "property": "band gap and magnetic moments under pressure", "method": {"name": "r²SCAN, from cells of slightly less and more volume with the shape and atoms relaxed, at 0 K", "program": "dft", "known_error": "In our tests of r²SCAN on nine mostly stiff crystals without moments, the gap's dE/d ln V was on average 1.0 eV from the measured one and its dE/dP 7 meV per GPa, though a soft crystal's error per GPa can be many times that, and those tests say nothing of a magnet's slopes."}, "notes": ["The slopes leave out spin–orbit coupling, which can change them.", "The remaining notes are on the crystal's structure and ground state.", "The magnetic orders were compared without spin–orbit coupling, which is strong on Ir, and can change which is lowest.", "r²SCAN can choose the wrong magnetic order, or give one to a crystal that really has none."], "caution": "The crystal's structure or ground state is in some doubt; see the notes after the results.", "structure": {"cell": {"a": 5.518, "b": 5.807, "c": 9.688, "beta": 124.67}, "sites": [["Ca", "2a", 0, 0, 0], ["Ca", "4e", 0.2636, 0.0617, 0.7456], ["Ir", "2d", 0.5, 0, 0.5], ["O", "4e", 0.1586, 0.0515, 0.2738], ["O", "4e", 0.2679, 0.6779, 0.0519], ["O", "4e", 0.4003, 0.2235, 0.0694]], "relaxed_in": "r²SCAN", "starting_structure": "a calculated one from the Open Quantum Materials Database"}, "values": {"gap_slope_with_pressure_meV_per_GPa": -8.3, "gap_slope_with_log_volume_eV": 1.07, "least_direct_gap_slope_with_log_volume_eV": 1.05, "log_moment_slope_with_log_volume": 0.1, "hydrostatic_bulk_modulus_GPa": 129}, "ground_state": {"method": "r²SCAN", "program": "dft", "energy_above_hull_meV_per_atom": 0, "band_gap_eV": 0.66, "band_gap_with_spin_orbit_eV": 0.56, "magnetic_order": "antiferromagnetic"}, "notes_on_the_results": {"notes": ["With 2% less and more volume (steps of 0.02 in ln V), and the shape and atoms relaxed, in the same magnetic order, the pressure changes by +2.70 and −2.47 GPa, which is a bulk modulus of 129 GPa. Each 1% of volume changes a by 0.35%, b by 0.26% and c by 0.35%, and the angles too.", "The r²SCAN gap changes by −22 meV when squeezed and by +21 meV when stretched, so dE/d ln V is 1.07 eV and dE/dP is −8.3 meV per GPa.", "The least direct gap changes by −21 meV when squeezed and by +21 meV when stretched, so its dE/d ln V is 1.05 eV and its dE/dP is −8.1 meV per GPa.", "The integral of the spin density's size, which is 0.30 μB per atom, changes by −0.20% when squeezed and by +0.19% when stretched, so d ln m/d ln V is 0.10.", "The remaining notes are on the crystal's structure and ground state.", "Without a U, the gap in r²SCAN of a compound with moments on an open d shell can be several times too narrow."]}, "run_times": {"this_property": ["r²SCAN relaxation in a fixed cell, 9 runs (40 atoms, 90 k-points, spin-polarised): from 52 s (2 steps) to 1.8 min (4 steps) on 16 vCPUs (AMD EPYC), summing to 12 min.", "r²SCAN single point with band energies, 3 runs (40 atoms, 90 k-points, bands at 56 k-points, spin-polarised): 69 s to 1.9 min each on 16 vCPUs (AMD EPYC), summing to 4.7 min.", "Together these used 4.5 vCPU-hours."]}}